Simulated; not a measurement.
{"series": "Loss of NH2 from Zr(NH2)3Z as a radical, in the gas", "what_changes": "the ligand Z, which stays", "about": "These values are gathered from the members' own records, and the series may have further members that aren't given here. A pair of members is compared in the methods that have both. The methods disagree on it if two put it in opposite orders, each by more than any stated margin, and it's otherwise too close to tell if one is within that margin. Signs are counted likewise. A percentage is null where the mean size is within the margin. Agreement between methods doesn't show that they're right.", "quantities": [{"quantity": "the reaction's enthalpy at 298 K, in kJ/mol", "methods_and_checks": ["Single points, in Gaussian bases, on PBE0-D3(BJ) structures, with shared vibrational and spin–orbit terms. CCSD(T) is in a triple-zeta basis, with MP2's correction to quadruple zeta. A member may never have been made. The check that follows covers only the members that are marked as within it. On 30 measured transition metals' bond enthalpies (nearly all to F, Cl or methyl, and none of them to Zr or Hf), ωB97M-V is off by a mean of 18 kJ/mol (4.8%), and passes the marks that were set beforehand."], "members": [{"member": "ZrCp(NH2)3 (Z = Cp)", "ωB97M-V": 395.4, "PBE0-D3(BJ)": 382.2, "r²SCAN-D4": 379.1, "ωB97M(2)": 398.7, "CCSD(T)": 393.9}, {"member": "Zr(MeCp)(NH2)3 (Z = MeCp, methylcyclopentadienyl)", "ωB97M-V": 396.6, "PBE0-D3(BJ)": 382.8, "r²SCAN-D4": 379.8, "ωB97M(2)": 399.9, "CCSD(T)": 394.9}, {"member": "ZrCl(NH2)3 (Z = Cl)", "ωB97M-V": 418.0, "PBE0-D3(BJ)": 404.8, "r²SCAN-D4": 398.4, "ωB97M(2)": 418.2, "CCSD(T)": 414.6}, {"member": "Zr(NH2)4 (Z = NH2, amido)", "ωB97M-V": 416.2, "PBE0-D3(BJ)": 398.9, "r²SCAN-D4": 391.5, "ωB97M(2)": 414.9, "CCSD(T)": 411.1}, {"member": "Zr(NH2)3(NMe2) (Z = NMe2, dimethylamido)", "ωB97M-V": 416.1, "PBE0-D3(BJ)": 397.8, "r²SCAN-D4": 390.1, "ωB97M(2)": 414.5, "CCSD(T)": 410.0}], "agreement": {"margin": 4.0, "all methods": {"on_each_member's_sign": {"agree": 5, "disagree": 0}, "on_each_pair's_order": {"agree": 6, "disagree": 0, "too_close_to_tell": 4}}, "PBE0-D3(BJ) against ωB97M-V": {"on_each_member's_sign": {"agree": 5, "disagree": 0}, "on_each_pair's_order": {"agree": 6, "disagree": 0, "too_close_to_tell": 4}, "mean_difference": -15.2, "mean_absolute_difference_as_percent_of_the_mean_size": 3.7, "mean_absolute_difference_in_changes_between_members_as_percent_of_their_mean_size": 22.1}, "r²SCAN-D4 against ωB97M-V": {"on_each_member's_sign": {"agree": 5, "disagree": 0}, "on_each_pair's_order": {"agree": 6, "disagree": 0, "too_close_to_tell": 4}, "mean_difference": -20.7, "mean_absolute_difference_as_percent_of_the_mean_size": 5.1, "mean_absolute_difference_in_changes_between_members_as_percent_of_their_mean_size": 42.1}, "ωB97M(2) against ωB97M-V": {"on_each_member's_sign": {"agree": 5, "disagree": 0}, "on_each_pair's_order": {"agree": 6, "disagree": 0, "too_close_to_tell": 4}, "mean_difference": 0.78, "mean_absolute_difference_as_percent_of_the_mean_size": 0.5, "mean_absolute_difference_in_changes_between_members_as_percent_of_their_mean_size": 22.2}, "CCSD(T) against ωB97M-V": {"on_each_member's_sign": {"agree": 5, "disagree": 0}, "on_each_pair's_order": {"agree": 6, "disagree": 0, "too_close_to_tell": 4}, "mean_difference": -3.56, "mean_absolute_difference_as_percent_of_the_mean_size": 0.9, "mean_absolute_difference_in_changes_between_members_as_percent_of_their_mean_size": 19.4}}}, {"quantity": "the length of the bond that breaks, in Å", "methods_and_checks": ["Relaxed in PBE0-D3(BJ), in the DFT code. On 33 measured gas-phase bond lengths, PBE0-D3(BJ) is off by a mean of 0.009 Å (0.5%), and passes the marks that were set beforehand."], "members": [{"member": "ZrCp(NH2)3 (Z = Cp)", "PBE0-D3(BJ)": 2.055}, {"member": "Zr(MeCp)(NH2)3 (Z = MeCp, methylcyclopentadienyl)", "PBE0-D3(BJ)": 2.056}, {"member": "ZrCl(NH2)3 (Z = Cl)", "PBE0-D3(BJ)": 2.025}, {"member": "Zr(NH2)4 (Z = NH2, amido)", "PBE0-D3(BJ)": 2.047}, {"member": "Zr(NH2)3(NMe2) (Z = NMe2, dimethylamido)", "PBE0-D3(BJ)": 2.056}]}]}